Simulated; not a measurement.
{"formula": "BaCrF4", "space_group": "C2/m", "property": "effective masses", "method": {"name": "r²SCAN+U without spin–orbit coupling or phonons, as the bare bands' conductivity masses, averaged over each edge's carriers at 300 K", "program": "The DFT code and BoltzTraP2 26.3.1"}, "notes": ["A carrier's mass is the harmonic mean over directions.", "The distance to the next band is the least at one k-point, among the states within 0.1 eV of the edge.", "A density-of-states mass is that of one band with both spins which would hold as many carriers.", "The moments are held in their order, which a real crystal may have lost at 300 K. Another order, even of nearly the same energy, can halve or double a heavy mass.", "Values are capped at 50 mₑ. A heavier mass is only rough, and the interpolation's noise can make it far too light.", "These masses can depend strongly on the U, and with the same U two codes differed by a quarter in one of our tests. Real carriers in such a crystal may hop as small polarons, which are left out.", "Coordinates of k are in the reciprocal axes of the conventional cell.", "The remaining notes are on the crystal's structure and ground state.", "In our tests on five chlorides and bromides, the gap in r²SCAN with a U was up to 1.5 eV too narrow. We have tested no fluoride, whose gap may be several eV too narrow.", "r²SCAN+U can choose the wrong magnetic order, or give one to a crystal that really has none."], "caution": "Some of these results are doubtful; see the notes after them.", "values": {"electron_mass_mₑ": 0.7, "electron_masses_by_direction_mₑ": {"at 2° from [10−1]": 0.58, "along b": 0.74, "at 9° from [101]": 0.82}, "electron_density_of_states_mass_mₑ": 0.44, "effective_density_of_conduction_states_at_300_K_per_cm3": 7.3e+18, "conduction_bottom_at": "Γ", "distance_to_the_next_conduction_band_of_its_spin_eV": 1.53, "distance_to_the_conduction_bottom_of_the_other_spin_eV": 0.3, "hole_mass_mₑ": 11, "hole_masses_by_direction_mₑ": {"at 6° from a": 6.8, "along b": 9.3, "at 6° from the normal to the ab plane": "over 50"}, "hole_density_of_states_mass_mₑ": 6.5, "effective_density_of_valence_states_at_300_K_per_cm3": 4.1e+20, "valence_top_at": "zone-boundary point k = (0, 0, 0.5)", "distance_to_the_next_valence_band_of_its_spin_eV": 0.06, "distance_to_the_valence_top_of_the_other_spin_eV": "over 3"}, "structure": {"cell": {"a": 6.344, "b": 6.127, "c": 5.572, "beta": 103.03}, "sites": [["Ba", "2a", 0, 0, 0], ["Cr", "2d", 0, 0.5, 0.5], ["F", "8j", 0.158, 0.2813, 0.7278]], "relaxed_in": "r²SCAN+U (U = 1 eV on Cr)", "starting_structure": "a calculated one from the Alexandria database"}, "ground_state": {"method": "r²SCAN+U", "program": "dft", "energy_above_hull_meV_per_atom": 75, "magnetic_order": "ferromagnetic", "kind_of_order_is_decided_in_this_method": false}, "notes_on_the_results": {"notes": ["Holes, whose edge lies at the zone-boundary point k = (0, 0, 0.5): 6.76 mₑ at 6° from a, 9.30 along b and 52 at 6° from the normal to the ab plane, with a harmonic mean of 10.9. Their density-of-states mass, that of one band with both spins which would hold as many carriers as all their valleys do, is 6.48 mₑ. At the edge's own wavevector, the next band of its spin lies 0.11 eV lower. Among the states within 0.1 eV of the edge, that vertical distance falls to about 0.06 eV. The other spin's edge lies about 3.60 eV lower.", "The remaining notes are on the crystal's structure and ground state.", "Another structure of this formula, one built by analogy with a form of SrCrF₄, in space group I4/mcm, lies 25 meV per atom below the crystal.", "The lowest calculated mixture of competing phases rests on the fitted energy of Cr, with which that metal's compounds are usually off by 0.1 eV for each of its atoms, and seldom by over 0.3. Alloys and other metal-rich compounds of Cr are left out in r²SCAN+U, and one of them might lower the mixture.", "The magnetic order is undecided, since the lowest states are too close to rank with confidence.", "The gap depends on the order: in r²SCAN+U and on the same k-points, another state, with opposed spins and no net moment, has a gap that is 0.21 eV wider."], "on_the_method": {"known_error": "We have no test on magnets or on bands as narrow as its holes', whose masses depend strongly on the functional and the U, and whose real carriers often hop as small polarons."}}, "run_times": {"this_property": ["r²SCAN+U single point with band energies, 5 runs (6 atoms, 384 k-points, spin-polarised): from 14 s (bands at 168 k-points) to 21 s (bands at 320 k-points) on 16 vCPUs (AMD EPYC), summing to 86 s.", "BoltzTraP2, band interpolation and Boltzmann transport (6 atoms, 7 bands, 574 irreducible k-points): 18 s on 4 vCPUs (AMD EPYC).", "Together these used 24 vCPU-minutes."]}}